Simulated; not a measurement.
{"formula": "Sr2Pd6As5", "space_group": "I4/mmm", "property": "optical response and colour of a metal", "method": {"name": "r²SCAN", "program": "dft", "known_error": "In our tests on 21 metals, its reflectance near 633 nm missed the measured one by 4 percentage points in the median, but by 19 to 28 in copper, TiN and AuAl₂, and in an earlier test by 38 in VN."}, "notes": ["The spectrum is that of independent particles, without local fields or spin–orbit coupling. The free electrons' damping isn't calculated, but taken as 0.1 eV. The transitions between bands are smeared by 0.1 eV, and their lifetimes, which would smooth peaks and dips, are left out.", "A reflectance is a flat surface's at normal incidence, and the colour is that of its mirror reflection in daylight. They and ε are means over polarisations. The film is free-standing and has that mean ε, and the sunlight is AM1.5G. The sphere is far smaller than the wavelength, and a value for a range is a mean over photon energy. The dip is the lowest clear local minimum from 390 to 750 nm, and its place is only rough.", "The lowest plasmon is taken as the first energy at which ε₁ rises through zero with an ε₂ under 2, or under 5 if that zero is sharp. The strongest peak of energy loss can lie far higher. Over 8 eV ε₁ often grazes zero, so the plasmon can be many eV wide, and another zero could have counted. Its energy hasn't been tested against measurement."], "values": {"unscreened_plasma_energy_of_free_electrons_eV": 4.29, "least_unscreened_plasma_energy_over_polarisations_eV": 3.69, "polarisation_of_plasmon_and_onset": "across c", "lowest_plasmon_eV": 14.16, "interband_onset_eV": null, "reflectance_percent": {"450 nm": 37, "550 nm": 48, "633 nm": 52, "650 nm": 51}, "permittivity_at_633_nm": {"ε1": -3.0, "ε2": 15}, "dip_in_reflectance": {"wavelength_nm": 740, "reflectance_percent": 47}, "interband_ε2": {"0.5 eV": 53, "0.75 eV": 25, "1 eV": 20, "1.25 eV": 16, "1.5 eV": 13, "2 eV": 14, "3 eV": 9.0, "5 eV": 6.1}, "plasmonic_quality_−ε1/ε2_at_633_nm": 0.19, "colour_CIELAB": {"L*": 75, "a*": 3, "b*": 11, "C*": 11}, "sunlight_absorbed_by_an_opaque_piece_percent": 45, "daylight_through_a_10_nm_film_percent": 41, "width_of_hyperbolic_range_eV": 0.0, "absorption_of_a_small_sphere_in_water_um2_per_um3": {"400 to 700 nm": 22, "700 to 1350 nm": 9.1}, "mean_interband_ε2_from_800_to_2500_nm": 23}, "structure": {"cell": {"a": 4.345, "c": 26.367}, "sites": [["Sr", "4e", 0, 0, 0.1524], ["Pd", "4d", 0, 0.5, 0.25], ["Pd", "8g", 0, 0.5, 0.0539], ["As", "2a", 0, 0, 0], ["As", "4e", 0, 0, 0.3008], ["As", "4e", 0, 0, 0.3971]], "relaxed_in": "r²SCAN", "starting_structure": "a calculated one, made by putting other elements into a structure from the Materials Project or the Crystallography Open Database and relaxing it with the learned potential PET-OMat"}, "ground_state": {"method": "r²SCAN", "program": "dft", "energy_above_hull_meV_per_atom": 33, "magnetic_order": "none"}, "notes_on_the_results": {"notes": ["The free electrons' plasma energy is 4.29 eV (4.6 across c and 3.7 along c). The plasmon is given for light polarised across c, where the crystal conducts best. That polarisation's ε₁ first rises through zero at 1.62 eV, but with an ε₂ of 10 that is too damped to count as a plasmon. The lowest zero that is sharp, or has little loss, is the plasmon at 14.16 eV.", "For light polarised across c, the ε₂ of the transitions between bands is already over 1 at 0.3 eV, the lowest energy that is looked at, so no onset is given. A clear window, in which it stays under 1 just above the plasmon, is looked for only where the plasmon lies under 5 eV.", "At 633 nm, by axis, ε is −0.26 + 12i across c and −8.4 + 21i along c. Depending on the polarisation, it reflects 46% across c and 63% along c, a contrast of 17 points.", "The absorption of a small sphere of it in water has no strong, clear peak between 0.5 and 5 eV, but rises to 48 μm² per μm³ by 5 eV. The sphere's plasmon needs ε₁ near −3.5 and a small ε₂.", "From 2.27 eV to 3.88 eV, ε₁ is negative for one polarisation and positive for another, and that is the widest of several such stretches. But to count as hyperbolic it has to be larger in size than ε₂ in both, and no such range is 0.05 eV wide. Within that stretch it comes nearest at 2.68 eV, where ε is 3.6 + 7.3i across c and −3.9 + 7.8i along c."]}, "run_times": {"this_property": ["r²SCAN single point with independent-particle optics (13 atoms, 256 k-points, 128-point k-mesh for the optics, 218 bands, k·p interpolation between the k-points): 2.3 min on 4 vCPUs (AMD EPYC)."]}}